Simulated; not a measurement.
{"series": "Permittivity and gap: rutile TiO₂ with n times 1 B for Ti and 1 Ta for Ti, in the lowest arrangement found, stress-free", "what_changes": "the share", "about": "These values are gathered from the members' own records, and the series may have further members that aren't given here. A pair of members is compared in the methods that have both. The methods disagree on it if two put it in opposite orders, each by more than any stated margin, and it's otherwise too close to tell if one is within that margin. Signs are counted likewise. A percentage is null where the mean size is within the margin. Agreement between methods doesn't show that they're right.", "quantities": [{"quantity": "1000 over the mean static permittivity", "methods_and_checks": [{"for": ["n = 0"], "about": "DFT in VASP at 0 K, in small ordered cells, from structures that the learned potential PET-MAD proposed. Each functional has its own relaxations. A ferroelectric cell's permittivity is that of one frozen domain. So a dopant or strain that makes it more polar can lower it here, and yet raise it at room temperature, by bringing the Curie point nearer. No such permittivity has a check against measurements. Of the checks against measurements that bear on such cells, r²SCAN+rVV10 passed 1 and missed 2, as the members' records say. Undoped rutile TiO₂ is much too soft here. Its permittivity in r²SCAN+rVV10 is about 270 along a and 440 along c, against a measured 90 and 167 at room temperature, and 115 and 251 at 4 K (Samara and Peercy). So it probably turns polar too readily with strain or dopants. In PBEsol even the stress-free crystal distorts, by its vibration at (½, ½, ¼), which the real one doesn't."}, {"for": ["n = 1 in 16 formula units, Ti₁₄BTaO₃₂", "n = 1 in 8 formula units, Ti₆BTaO₁₆"], "about": "DFT in VASP at 0 K, in small ordered cells, from structures that the learned potential PET-MAD proposed. Each functional has its own relaxations. A ferroelectric cell's permittivity is that of one frozen domain. So a dopant or strain that makes it more polar can lower it here, and yet raise it at room temperature, by bringing the Curie point nearer. No such permittivity has a check against measurements. Of the checks against measurements that bear on such cells, r²SCAN+rVV10 passed 1 and missed 3, as the members' records say. It missed the check of changes with doping and alloying. A doped cell is one arrangement in one shape of cell, either of which can decide the sign of a change. Undoped rutile TiO₂ is much too soft here. Its permittivity in r²SCAN+rVV10 is about 270 along a and 440 along c, against a measured 90 and 167 at room temperature, and 115 and 251 at 4 K (Samara and Peercy). So it probably turns polar too readily with strain or dopants. In PBEsol even the stress-free crystal distorts, by its vibration at (½, ½, ¼), which the real one doesn't."}], "members": [{"member": "n = 0", "note": "Its own record lists a doubt.", "r²SCAN+rVV10": 3.1, "PBEsol": 2.1, "LDA": 4.1}, {"member": "n = 1 in 16 formula units, Ti₁₄BTaO₃₂", "note": "By formal charges, its ions' shifts give a polarisation in µC/cm² of 15.5 in r²SCAN+rVV10, 14.6 in PBEsol and 16.6 in the LDA. Its own record lists a doubt.", "r²SCAN+rVV10": 6.8, "PBEsol": 5.3, "LDA": 7.8}, {"member": "n = 1 in 8 formula units, Ti₆BTaO₁₆", "note": "By formal charges, its ions' shifts give a polarisation in µC/cm² of 26.5 in r²SCAN+rVV10, 24.2 in PBEsol and 28.1 in the LDA. Its own record lists a doubt.", "r²SCAN+rVV10": 10.5, "PBEsol": 12.7, "LDA": 10.7}], "agreement": {"margin": 0.4, "all methods": {"on_each_member's_sign": {"agree": 3, "disagree": 0}, "on_each_pair's_order": {"agree": 3, "disagree": 0}}, "PBEsol against r²SCAN+rVV10": {"on_each_member's_sign": {"agree": 3, "disagree": 0}, "on_each_pair's_order": {"agree": 3, "disagree": 0}, "mean_difference": -0.1, "mean_absolute_difference_as_percent_of_the_mean_size": 23.0, "mean_absolute_difference_in_changes_between_members_as_percent_of_their_mean_size": 50.0}, "LDA against r²SCAN+rVV10": {"on_each_member's_sign": {"agree": 3, "disagree": 0}, "on_each_pair's_order": {"agree": 3, "disagree": 0}, "mean_difference": 0.733, "mean_absolute_difference_as_percent_of_the_mean_size": 10.8, "mean_absolute_difference_in_changes_between_members_as_percent_of_their_mean_size": 10.8}}}, {"quantity": "the permittivity between fields of ±1 MV/cm along the most polarisable axis", "methods_and_checks": [{"for": ["n = 0"], "about": "DFT in VASP at 0 K, in small ordered cells, from structures that the learned potential PET-MAD proposed. Each functional has its own relaxations. Of the checks against measurements that bear on such cells, r²SCAN+rVV10 passed none and missed 1, as the members' records say."}, {"for": ["n = 1 in 16 formula units, Ti₁₄BTaO₃₂", "n = 1 in 8 formula units, Ti₆BTaO₁₆"], "about": "DFT in VASP at 0 K, in small ordered cells, from structures that the learned potential PET-MAD proposed. Each functional has its own relaxations. Of the checks against measurements that bear on such cells, r²SCAN+rVV10 passed none and missed 1, as the members' records say. A doped cell is one arrangement in one shape of cell, either of which can decide the sign of a change."}], "members": [{"member": "n = 0", "note": "Its own record lists a doubt.", "r²SCAN+rVV10": 304.0, "PBEsol": 415.0, "LDA": 272.0}, {"member": "n = 1 in 16 formula units, Ti₁₄BTaO₃₂", "note": "Its own record lists a doubt.", "r²SCAN+rVV10": 155.0, "PBEsol": 200.0, "LDA": 144.0}, {"member": "n = 1 in 8 formula units, Ti₆BTaO₁₆", "note": "The field switches it in r²SCAN+rVV10. Its own record lists a doubt.", "r²SCAN+rVV10": 128.0, "PBEsol": 165.0, "LDA": 111.0}], "agreement": {"margin": 8.2, "all methods": {"on_each_member's_sign": {"agree": 3, "disagree": 0}, "on_each_pair's_order": {"agree": 3, "disagree": 0}}, "PBEsol against r²SCAN+rVV10": {"on_each_member's_sign": {"agree": 3, "disagree": 0}, "on_each_pair's_order": {"agree": 3, "disagree": 0}, "mean_difference": 64.3, "mean_absolute_difference_as_percent_of_the_mean_size": 32.9, "mean_absolute_difference_in_changes_between_members_as_percent_of_their_mean_size": 42.0}, "LDA against r²SCAN+rVV10": {"on_each_member's_sign": {"agree": 3, "disagree": 0}, "on_each_pair's_order": {"agree": 3, "disagree": 0}, "mean_difference": -20.0, "mean_absolute_difference_as_percent_of_the_mean_size": 10.2, "mean_absolute_difference_in_changes_between_members_as_percent_of_their_mean_size": 11.9}}}, {"quantity": "the gap, in eV", "methods_and_checks": [{"for": ["n = 0"], "about": "DFT in VASP at 0 K, in small ordered cells, from structures that the learned potential PET-MAD proposed. Each functional has its own relaxations, but for the hybrids and any G₀W₀, which are on the r²SCAN+rVV10 structures. Of the checks against measurements that bear on such cells, HSE06 passed 1 and missed none, as the members' records say."}, {"for": ["n = 1 in 16 formula units, Ti₁₄BTaO₃₂", "n = 1 in 8 formula units, Ti₆BTaO₁₆"], "about": "DFT in VASP at 0 K, in small ordered cells, from structures that the learned potential PET-MAD proposed. Each functional has its own relaxations, but for the hybrids and any G₀W₀, which are on the r²SCAN+rVV10 structures. Of the checks against measurements that bear on such cells, HSE06 passed 1 and missed none, as the members' records say. A doped cell is one arrangement in one shape of cell, either of which can decide the sign of a change."}], "members": [{"member": "n = 0", "note": "Its own record lists a doubt.", "r²SCAN+rVV10": 2.21, "PBEsol": 1.87, "LDA": 1.84, "HSE06": 3.4, "dielectric-dependent hybrid": 3.0, "G₀W₀": 3.56}, {"member": "n = 1 in 16 formula units, Ti₁₄BTaO₃₂", "note": "Its own record lists a doubt.", "r²SCAN+rVV10": 2.34, "PBEsol": 2.0, "LDA": 1.96, "HSE06": 3.54, "dielectric-dependent hybrid": 3.25}, {"member": "n = 1 in 8 formula units, Ti₆BTaO₁₆", "note": "Its own record lists a doubt.", "r²SCAN+rVV10": 2.58, "PBEsol": 2.23, "LDA": 2.19, "HSE06": 3.76, "dielectric-dependent hybrid": 3.59}], "agreement": {"margin": 0.02, "all methods": {"on_each_member's_sign": {"agree": 3, "disagree": 0}, "on_each_pair's_order": {"agree": 3, "disagree": 0}}, "PBEsol against r²SCAN+rVV10": {"on_each_member's_sign": {"agree": 3, "disagree": 0}, "on_each_pair's_order": {"agree": 3, "disagree": 0}, "mean_difference": -0.343, "mean_absolute_difference_as_percent_of_the_mean_size": 14.4, "mean_absolute_difference_in_changes_between_members_as_percent_of_their_mean_size": 2.7}, "LDA against r²SCAN+rVV10": {"on_each_member's_sign": {"agree": 3, "disagree": 0}, "on_each_pair's_order": {"agree": 3, "disagree": 0}, "mean_difference": -0.38, "mean_absolute_difference_as_percent_of_the_mean_size": 16.0, "mean_absolute_difference_in_changes_between_members_as_percent_of_their_mean_size": 5.4}, "HSE06 against r²SCAN+rVV10": {"on_each_member's_sign": {"agree": 3, "disagree": 0}, "on_each_pair's_order": {"agree": 3, "disagree": 0}, "mean_difference": 1.19, "mean_absolute_difference_as_percent_of_the_mean_size": 50.1, "mean_absolute_difference_in_changes_between_members_as_percent_of_their_mean_size": 5.4}, "dielectric-dependent hybrid against r²SCAN+rVV10": {"on_each_member's_sign": {"agree": 3, "disagree": 0}, "on_each_pair's_order": {"agree": 3, "disagree": 0}, "mean_difference": 0.903, "mean_absolute_difference_as_percent_of_the_mean_size": 38.0, "mean_absolute_difference_in_changes_between_members_as_percent_of_their_mean_size": 59.5}}}]}